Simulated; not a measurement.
{"formula": "MgGa2TiO6", "space_group": "R3", "property": "relaxed structure and formation energy", "method": {"name": "r²SCAN", "program": "dft", "known_error": "On oxides and halides in our tests, it missed measured formation enthalpies by 0.07 eV per atom and volumes by 1% on average. Its competing phases and elements may have used one too. Put on one zero, their energies agreed within 0.13 meV per atom in nine of ten, but about one magnetic run in fifty ended in another state."}, "notes": ["A learned potential took the relaxation's first steps, and DFT finished it. No distortion of lower symmetry was looked for, except any that an order of spins or orbitals brings, so the crystal may be unstable against one.", "The hull is built from a list of measured and predicted phases of these elements, in the same method. Most of those were relaxed by a learned potential and then loosely by DFT, which in a few left the potential's cell as it was.", "In our tests the cohesive energies of 22 transition metals missed by 0.4 eV per atom on average, and a compound carries its elements' errors in proportion.", "A label such as Ga1 counts that element's sites, in the structure's order.", "Our list of phases has no other structure of this formula, so none was compared.", "In a wide-gap oxide of Ti, V, Nb, Ta, Mo or W, the gap in r²SCAN is typically 0 to 15% below the measured edge of absorption, by our tests."], "values": {"formation_energy_eV_per_atom": -2.618, "energy_above_hull_meV_per_atom": 55, "cohesive_energy_eV_per_atom": 5.53, "band_gap_eV": 3.79, "gap_is_direct": false, "least_direct_gap_eV": 3.9, "density_g_per_cm3": 5.15, "volume_Å3_per_atom": 9.92, "magnetic_order": "none", "dimensions_of_bonding": 3, "is_polar": true, "nearest_neighbours_Å": {"Ga–O": 1.89, "Ti–O": 1.9, "Mg–O": 2.01}, "neighbours": {"Mg": "6 O (3 at 2.01 and 3 at 2.16 Å) [MgO₆ octahedron, angles 79 to 104°]", "Ga1": "6 O (3 at 1.89 and 3 at 2.14 Å)", "Ga2": "6 O (3 at 1.96 and 3 at 2.04 Å) [GaO₆ octahedron, angles 78 to 100°]", "Ti": "6 O (3 at 1.90 and 3 at 2.06 Å) [TiO₆ octahedron, angles 78 to 103°]", "O1": "1 Ti at 1.90 Å, 2 Ga at 1.96 and 2.14 Å and 1 Mg at 2.16 Å", "O2": "2 Ga at 1.89 and 2.04 Å, 1 Mg at 2.01 Å and 1 Ti at 2.06 Å"}, "shortest_distances_of_other_pairs_Å": {"Ga–Ti": 2.82, "Mg–Ga": 2.92, "Ga–Ga": 3.63, "Mg–Ti": 3.68}, "lowest_mixture_of_other_formulas": [{"formula": "MgGa2O4", "space_group": "P4_122", "share_of_atoms": 0.7, "formation_energy_eV_per_atom": -2.393, "structure_is_from": "OQMD"}, {"formula": "TiO2", "space_group": "I4_1/amd", "share_of_atoms": 0.3, "formation_energy_eV_per_atom": -3.326, "structure_is_from": "the Materials Project"}], "energy_above_that_mixture_meV_per_atom": 55}, "structure": {"cell": {"a": 5.025, "c": 13.615}, "sites": [["Mg", "3a", 0, 0, 0], ["Ga", "3a", 0, 0, 0.2144], ["Ga", "3a", 0, 0, 0.7078], ["Ti", "3a", 0, 0, 0.5004], ["O", "9b", 0.002, 0.315, 0.1079], ["O", "9b", 0.0445, 0.6803, 0.2713]], "relaxed_in": "r²SCAN", "before_relaxation": {"source": "a calculated one from the Alexandria database", "space_group": "R3", "cell": {"a": 5.086, "c": 13.8}, "sites": [["Mg", "3a", 0, 0, 0], ["Ga", "3a", 0, 0, 0.2157], ["Ga", "3a", 0, 0, 0.7076], ["Ti", "3a", 0, 0, 0.4996], ["O", "9b", 0.0044, 0.3166, 0.1074], ["O", "9b", 0.044, 0.6785, 0.2708]]}}, "notes_on_the_results": {"notes": ["Through its 6 O, Mg shares a face with 1 Ga, edges with 3 Ga, and corners with 3 Ga and 6 Ti. Through its 6 O, Ga1 shares a face with 1 Mg, edges with 3 Ti, and corners with 3 Mg and 6 Ga (Ga–O–Ga 132 to 134°). Through its 6 O, Ga2 shares a face with 1 Ti, edges with 3 Mg, and corners with 6 Ga (Ga–O–Ga 132 to 134°) and 3 Ti. Through its 6 O, Ti shares a face with 1 Ga, edges with 3 Ga, and corners with 6 Mg and 3 Ga.", "The formation energy is relative to hcp Mg, α-Ga, ω-Ti (lower in r²SCAN than its usual form) and O₂ molecules.", "The TiO₂ in the mixture lies 14 meV per atom below its usual form, which is in space group P4_2/mnm (COD 9001681).", "No moments survive from a start with parallel spins.", "The band gap is indirect, from a point near k = (0, 0, 0.63) to the zone-boundary point k = (0.5, 0, 0.5). The least direct gap lies at a point near k = (0, 0, 0.75). Here k is in the reciprocal axes of the conventional cell."]}, "run_times": {"relaxation_and_ground_state": ["The learned potential PET-MAD, first guess at the structure, which DFT may not use (10 atoms): 9 s on 4 vCPUs (AMD EPYC).", "r²SCAN single point, 2 runs (10 atoms): 13 s (98 k-points, spin-polarised) and 15 s (432 k-points) on 4 vCPUs (AMD EPYC).", "r²SCAN relaxation (10 atoms, 98 k-points, 4 steps): 11 s on 4 vCPUs (AMD EPYC).", "r²SCAN single point with band energies, 2 runs (10 atoms, 98 k-points): 9 s (bands at 15 k-points) and 10 s (bands at 92 k-points) on 4 vCPUs (AMD EPYC).", "Together these used 4.5 vCPU-minutes."]}}